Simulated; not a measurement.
{"formula": "Ca2LuBiO6", "space_group": "P2_1/c", "property": "electric field gradients and quadrupole couplings", "method": {"name": "r²SCAN", "program": "dft", "known_error": "In our tests on 74 crystals, 83 quadrupole couplings of various elements lay typically 10% from the measured ones, and within 25% four times in five, though small ones can be far off."}, "notes": ["The gradients are for atoms at rest. Vzz is the tensor's principal value of largest size. A coupling is the size of eQVzz/h, for the isotope's tabulated quadrupole moment Q (Stone, IAEA, INDC(NDS)-0833, 2021, and for Bi arXiv:2503.19488). A site's number counts its element's sites in the structure's order. The gradients are calculated with harder PAW data than usual, which can change the gradients at elements other than Bi by about a tenth.", "Spin–orbit coupling is left out, which can move the gradients at and beside Lu and Bi. In our tests it moved some heavy elements' by next to nothing, and Bi's in Bi₂Se₃ by over half.", "The remaining notes are on the crystal's structure and ground state.", "The gap in r²SCAN is typically 20 to 30% too narrow, by our tests.", "With spin–orbit coupling a gap in r²SCAN is usually too narrow, so it needn't be nearer the real one than the gap without."], "structure": {"cell": {"a": 5.646, "b": 5.868, "c": 9.903, "beta": 124.72}, "sites": [["Ca", "4e", 0.2654, 0.0557, 0.7494], ["Lu", "2a", 0, 0, 0], ["Bi", "2d", 0.5, 0, 0.5], ["O", "4e", 0.138, 0.052, 0.2565], ["O", "4e", 0.2605, 0.6926, 0.0607], ["O", "4e", 0.3774, 0.2031, 0.0645]], "relaxed_in": "r²SCAN", "starting_structure": "a calculated one from the Open Quantum Materials Database"}, "values": {"sites": {"Ca": {"Vzz_1e21_V_per_m2": -2.91, "asymmetry": 0.53, "isotope": "43Ca", "quadrupole_coupling_size_MHz": 2.87, "highest_NQR_line_MHz": 0.598}, "Lu": {"Vzz_1e21_V_per_m2": 6.59, "asymmetry": 0.56, "isotope": "175Lu", "quadrupole_coupling_size_MHz": 556, "highest_NQR_line_MHz": 115}, "Bi": {"Vzz_1e21_V_per_m2": 6.07, "asymmetry": 0.6, "Vzz_axis": "at 70° to its shortest bond (to O)", "isotope": "209Bi", "quadrupole_coupling_size_MHz": 61.9, "highest_NQR_line_MHz": 10.0}, "O1": {"Vzz_1e21_V_per_m2": 8.93, "asymmetry": 0.07, "isotope": "17O", "quadrupole_coupling_size_MHz": 5.53, "highest_NQR_line_MHz": 1.66}, "O2": {"Vzz_1e21_V_per_m2": 8.72, "asymmetry": 0.21, "isotope": "17O", "quadrupole_coupling_size_MHz": 5.4, "highest_NQR_line_MHz": 1.6}, "O3": {"Vzz_1e21_V_per_m2": 8.7, "asymmetry": 0.22, "isotope": "17O", "quadrupole_coupling_size_MHz": 5.39, "highest_NQR_line_MHz": 1.6}}}, "ground_state": {"method": "r²SCAN", "program": "dft", "energy_above_hull_meV_per_atom": 0, "magnetic_order": "none"}, "notes_on_the_results": {"notes": ["By Löwdin's projections, Bi's p orbital along the axis of Vzz holds 0.56 electrons, and the two across it 0.57 each on average. These counts move charge from anions to cations, so they compare only between sites with like neighbours, and to about 0.03 electron. In our tests an imbalance of under 0.2 electron followed the gradient poorly."]}, "run_times": {"this_property": ["r²SCAN single point with electric field gradients (20 atoms, 150 k-points, 800 eV cutoff): 30 s on 16 vCPUs (Intel Xeon).", "r²SCAN single point (20 atoms, 150 k-points): 31 s on 16 vCPUs (Intel Xeon).", "Together these used 16 vCPU-minutes."]}}